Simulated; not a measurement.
{"formula": "In2S3", "space_group": "P6_1", "property": "band gap", "method": {"name": "HSE06, without phonons or spin–orbit coupling, but for the values that name the coupling", "program": "dft", "known_error": "In our tests on 150 semiconductors to which it gave 1 to 4 eV, HSE06 missed the measured gap by 0.3 eV on average, and was up to about 1 eV too narrow in ionic ones."}, "structure": {"cell": {"a": 6.93, "c": 18.528}, "sites": [["In", "6a", -0.0058, 0.2975, 0], ["In", "6a", 0.0231, 0.3545, 0.3597], ["S", "6a", 0.0305, 0.3504, 0.4952], ["S", "6a", 0.0408, 0.3607, 0.1455], ["S", "6a", 0.0716, 0.7306, 0.3558]], "relaxed_in": "r²SCAN+rVV10", "starting_structure": "a guess, made by putting other elements into another crystal's structure, and relaxing or resizing it with learned potentials"}, "values": {"band_gap_eV": 2.71, "gap_type": "direct", "valence_top_at": "Γ", "conduction_bottom_at": "Γ", "least_direct_gap_eV": 2.71, "band_gap_with_spin_orbit_eV": 2.71}, "measured": ["Measured on In2S3 (beta, tetragonal, I41/amd): band gap 2.0 eV (single crystal, optical absorption).", "Measured on In2S3 (I41/amd): band gap 2.1 eV.", "Measured on In2S3 (β, I41/amd): band gap 2.0 eV.", "Measured on In2S3 (β, I41/amd): smallest direct gap 2.0 eV (300 K, optical).", "Measured on In2S3 (β, I41/amd): smallest direct gap 2.03 eV (300 K, optical)."], "ground_state": {"method": "r²SCAN+rVV10", "program": "dft", "energy_above_hull_meV_per_atom": 42, "band_gap_eV": 2.13, "magnetic_order": "none"}, "notes_on_the_results": {"notes": ["Spin–orbit coupling doesn't change the gap in r²SCAN on this structure, and so is taken not to change HSE06's.", "The remaining notes are on the crystal's structure and ground state.", "The crystal lies 42 meV per atom above another structure of this formula, a measured one (COD 4000813) in space group I4_1/amd."]}, "run_times": {"this_property": ["HSE06 single point with band energies (30 atoms, 32 k-points, bands at 2 k-points): 96 s on 32 vCPUs (AMD EPYC).", "r²SCAN single point (30 atoms, 32 k-points): 32 s on 4 vCPUs (AMD EPYC).", "r²SCAN single point (30 atoms, 54 k-points): 17 s on 16 vCPUs (AMD EPYC).", "r²SCAN single point with band energies, 2 runs (30 atoms, 32 k-points): 16 s (bands at 3 k-points) and 33 s (bands at 30 k-points) on 16 vCPUs (AMD EPYC).", "r²SCAN+SOC single point with band energies (30 atoms, 32 k-points, with a search for the band edges over many further k-points): 2.5 min on 16 vCPUs (AMD EPYC).", "Together these used 1.9 vCPU-hours.", "Of these, the runs added for a study of the band edges with spin–orbit coupling (methods run: r²SCAN, r²SCAN+SOC) used 60 vCPU-minutes.", "A calculation may also rest on runs that weren't added for it."]}}